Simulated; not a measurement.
{"formula": "CdZnSe2", "space_group": "R3m", "property": "phonon spectrum", "method": {"name": "harmonic phonons by finite displacements in r²SCAN+rVV10", "program": "The DFT code for the forces and phonopy 4.13 for the interpolation, with our own scripts for the force constants and sums", "known_error": "In our tests of r²SCAN on insulators without moments, the highest optical frequency at Γ, without any longitudinal shift, was typically 1.3% from the measured one (91 crystals) and the entropy at 298 K 1.2% (62), with nine in ten within about 6 and 4%, but one soft polar mode was 30% too low."}, "notes": ["The force constants are from frozen waves at 8 distinct wavevectors, on a superlattice that is at least 16 Å across.", "The LO–TO splitting is from Born charges and ε∞ found by perturbation theory with r²SCAN.", "The optical frequencies at Γ are without the shift of the longitudinal modes.", "The sums over the modes are given whether or not the crystal survives to each temperature, and leave out anharmonicity and thermal expansion.", "An instability between the calculated wavevectors could be missed, as could a weak one to a uniform strain.", "The Debye temperature is that of a Debye spectrum with the same mean frequency, and can lie far from the usual one, which rests on the sound waves.", "The dispersion's lines are in the reciprocal axes of the conventional cell, and run from Γ up to the wave that doubles the primitive cell. A point with * is interpolated, which is least sure for the lowest branches, and can make a real mode imaginary. At ζ = 0 the longitudinal modes have their shift for that direction.", "Wavevectors q are in the reciprocal axes of the conventional cell.", "The remaining notes are on the crystal's structure and ground state.", "The gap in r²SCAN+rVV10 is typically 20 to 30% too narrow, by our tests."], "values": {"has_imaginary_modes": false, "highest_frequency_cm-1": 240, "optical_frequencies_at_gamma_cm-1": [40, 40, 150, 181, 181, 186, 187, 187, 214], "highest_longitudinal_frequency_at_gamma_cm-1": 240, "frequencies_at_zone_boundary_cm-1": {"q = (0, 0, 3/2)": [29, 29, 38, 38, 94, 107, 183, 183, 184, 184, 209, 237], "q = (0, 1/2, 1)": [31, 38, 54, 62, 147, 171, 180, 181, 190, 196, 203, 211], "q = (1/2, 0, 1/2)": [37, 61, 65, 74, 136, 149, 182, 185, 188, 195, 212, 215]}, "dispersion_cm-1": {"(ζ, 0, 0)": {"ζ = 0": [0, 0, 0, 40, 40, 150, 181, 186, 187, 187, 214, 223], "ζ = 3/8*": [35, 51, 62, 69, 123, 157, 176, 181, 194, 199, 210, 214], "ζ = 3/4": [37, 45, 57, 70, 102, 128, 182, 188, 190, 196, 208, 226], "ζ = 9/8*": [24, 41, 46, 56, 76, 124, 182, 187, 188, 190, 206, 232], "ζ = 3/2": [31, 38, 54, 62, 147, 171, 180, 181, 190, 196, 203, 211]}, "(ζ, ζ, 0)": {"ζ = 0": [0, 0, 0, 40, 40, 150, 181, 186, 187, 187, 214, 223], "ζ = 1/6*": [33, 50, 63, 70, 98, 149, 176, 184, 193, 202, 210, 214], "ζ = 1/4": [44, 56, 69, 82, 128, 155, 171, 184, 194, 200, 211, 212], "ζ = 1/3*": [48, 55, 65, 84, 143, 153, 173, 183, 193, 201, 210, 212], "ζ = 1/2": [31, 38, 54, 62, 147, 171, 180, 181, 190, 196, 203, 211]}, "(0, 0, ζ)": {"ζ = 0": [0, 0, 0, 40, 40, 151, 181, 181, 187, 187, 199, 240], "ζ = 3/8*": [8, 8, 28, 41, 41, 146, 181, 181, 186, 186, 201, 239], "ζ = 3/4*": [17, 17, 41, 41, 54, 134, 182, 182, 185, 185, 206, 239], "ζ = 9/8*": [25, 25, 40, 40, 78, 119, 183, 183, 184, 184, 208, 238], "ζ = 3/2": [29, 29, 38, 38, 94, 107, 183, 183, 184, 184, 209, 237]}}, "density_of_states": {"bin_width_cm-1": 20, "percent_of_modes": [0, 6, 15, 12, 2, 2, 5, 7, 5, 28, 16, 2]}, "mean_frequency_cm-1": 138, "mean_frequency_by_element_cm-1": {"Cd": 105, "Zn": 136, "Se": 155}, "debye_temperature_of_the_mean_frequency_K": 264, "widest_gap_cm-1": 0, "zero_point_energy_meV_per_atom": 25.6, "vibrational_free_energy_meV_per_atom": {"50 K": 24, "100 K": 18, "200 K": -7, "298 K": -43, "600 K": -197, "1000 K": -461}, "vibrational_entropy_J_per_K_mol_atoms": {"50 K": 6.8, "100 K": 16.3, "200 K": 30.5, "298 K": 39.8, "600 K": 56.9, "1000 K": 69.5}, "isochoric_heat_capacity_J_per_K_mol_atoms": {"50 K": 9.7, "100 K": 17.7, "200 K": 22.6, "298 K": 23.9, "600 K": 24.7, "1000 K": 24.8}, "isochoric_specific_heat_at_298_K_J_per_g_K": 0.284, "mean_on_site_force_constant_N_per_m": {"Cd": 103, "Zn": 86, "Se": 129}, "rms_displacement_along_one_axis_at_298_K_Å": {"Cd": 0.143, "Zn": 0.126, "Se": 0.117}, "rms_displacement_along_one_axis_at_0_K_Å": {"Cd": 0.047, "Zn": 0.05, "Se": 0.044}, "rms_displacement_by_axis_at_298_K_Å": {"Cd": {"c": 0.134, "perpendicular to c": 0.147}, "Zn": {"c": 0.124, "perpendicular to c": 0.127}, "Se": {"c": 0.112, "perpendicular to c": 0.119}}}, "structure": {"cell": {"a": 4.135, "c": 20.51}, "sites": [["Cd", "3a", 0, 0, 0], ["Zn", "3a", 0, 0, 0.4974], ["Se", "3a", 0, 0, 0.1282], ["Se", "3a", 0, 0, 0.6161]], "relaxed_in": "r²SCAN+rVV10", "starting_structure": "a calculated one from the Materials Project"}, "ground_state": {"method": "r²SCAN+rVV10", "program": "dft", "energy_above_hull_meV_per_atom": 27, "magnetic_order": "none"}, "notes_on_the_results": {"notes": ["The zone's boundary is listed only where a wave doubles the cell. The softest mode there has 49% of its kinetic energy on Cd, 40% on Se and 11% on Zn, and moves the atoms mostly perpendicular to c.", "The spectrum has no gap wider than 6 cm⁻¹.", "The remaining notes are on the crystal's structure and ground state.", "Another structure of this formula, one built by analogy in space group I-42d, lies 23 meV per atom below the crystal."]}, "run_times": {"this_property": ["r²SCAN+rVV10 single point, 29 runs: from 11 s (4 atoms, 256 k-points) to 40 s (8 atoms, 128 k-points) on 4 vCPUs (AMD EPYC), summing to 14 min.", "r²SCAN+rVV10 single point, 29 runs (16 atoms, 64 k-points): 16 to 27 s each on 16 vCPUs (AMD EPYC), summing to 9.7 min.", "r²SCAN DFPT permittivity and Born charges with their ground state (4 atoms, 256 k-points, 864-point k-mesh for the density and further k-points of its own for the field's response): 67 s on 4 vCPUs (AMD EPYC).", "phonopy, phonon spectrum and thermal properties from given force constants (4 atoms): 2 s on 4 vCPUs (AMD EPYC).", "phonopy, phonon density of states from given force constants (4 atoms): 2 s on 4 vCPUs (AMD EPYC).", "phonopy, phonon dispersion from given force constants (4 atoms): 2 s on 4 vCPUs (AMD EPYC).", "Together these used 3.6 vCPU-hours."]}}